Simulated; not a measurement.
{"formula": "Ce2Th3PaP6", "space_group": "C2/m", "property": "magnetic ground state among collinear orders", "method": {"name": "r²SCAN", "program": "dft", "known_error": "On compounds of Ce, Yb and the actinides in our tests, it told rightly whether a magnet has a net moment or is an antiferromagnet in 29 of 41, and gave moments to 30 of 43 that have no magnetic order. Its competing phases and elements may have used any of our builds. Put on one zero, their energies agreed within 0.13 meV per atom in nine of ten, but about one magnetic run in fifty ended in another state."}, "notes": ["The moments are spins alone, and a site's is that within a sphere whose radius is about 0.4 of its atom's shortest bond.", "The values with spin–orbit coupling rest on a further run, with no atom moved and the spins started along c. All the others leave it out. A small change in Ce's spin doesn't show that the coupling matters little.", "Few compounds of Pa have been made, so a missing competing phase is likelier than usual.", "r²SCAN leaves the 4f electron of trivalent Ce at the Fermi level, which can make an insulator a metal. A partly filled 4f shell has several states in r²SCAN, and a calculation can end in one that is up to 0.1 eV per atom above the lowest.", "DFT can miss strong correlation in the 5f bands of protactinium, so the real states at the Fermi level may be quite different.", "r²SCAN can give a metal moments that are too large, or that the real one lacks, and can choose the wrong order.", "The moment on Ce is the spin alone, without the orbital moment, which opposes the spin and is usually larger."], "caution": "Some of these results are doubtful; see the notes after them.", "values": {"magnetic_order": "antiferromagnetic", "kind_of_order_is_decided_in_this_method": false, "net_moment_μB_per_formula_unit": 0.0, "site_moments_μB": {"Ce": [0.86, -0.86]}, "with_spin_orbit": {"sizes_of_spin_moments_μB": {"Ce": 0.84}}, "without_it_on_the_same_k_points": {"sizes_of_spin_moments_μB": {"Ce": 0.86}}, "list_of_orders": [{"order": "the ground state's order (spins opposed in 2/3 of the Ce–Ce pairs at 4.13 Å, half at 7.13 Å and 2/3 at 7.16 Å)", "energy_meV_per_magnetic_atom": -3.3}, {"order": "spins opposed in all of the Ce–Ce pairs at 4.13 Å, half at 7.13 Å and none at 7.16 Å", "energy_meV_per_magnetic_atom": -2.9}, {"order": "spins opposed in 2/3 of the Ce–Ce pairs at 4.13 Å, 1/4 at 7.13 Å and 2/3 at 7.16 Å", "energy_meV_per_magnetic_atom": -1.0}, {"order": "spins opposed in 2/3 of the Ce–Ce pairs at 4.13 Å, 3/4 at 7.13 Å and 2/3 at 7.16 Å", "energy_meV_per_magnetic_atom": -0.9}, {"order": "parallel spins", "energy_meV_per_magnetic_atom": 0}]}, "structure": {"cell": {"a": 7.157, "b": 12.395, "c": 7.134, "beta": 109.53}, "sites": [["Ce", "4g", 0, 0.1665, 0], ["Th", "2c", 0, 0, 0.5], ["Th", "4h", 0, 0.3302, 0.5], ["Pa", "2b", 0, 0.5, 0], ["P", "4i", 0.2597, 0, 0.2477], ["P", "8j", 0.2434, 0.3383, 0.245]], "relaxed_in": "r²SCAN", "starting_structure": "a calculated one from the Alexandria database"}, "ground_state": {"method": "r²SCAN", "program": "dft", "energy_above_hull_meV_per_atom": 17}, "notes_on_the_results": {"notes": ["By their coarse meshes of k-points, the list's energies can be several meV off.", "The magnetic order is undecided, since the lowest states are too close to rank with confidence. One of them has a net moment of 1.7 μB per formula unit, and the values are for another. Spins are opposed in 2/3 of the Ce–Ce pairs at 4.13 Å. The spins form alternating (100) layers, 3.4 Å apart.", "This is the lowest state found from 13 collinear starts. The list's distances and energies, per Ce, are from rougher runs with fewer k-points, on the structure relaxed from parallel spins. With the full k-points, and relaxed only where that promised a gain, this state lies 2.7 meV per Ce below parallel spins. Relaxing this order promised next to no gain, so its structure is the one to which the parallel start relaxed. The list leaves out further states, from −0.4 up."]}}